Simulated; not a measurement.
{"formula": "InCr5Se8", "space_group": "Cm", "property": "electronic permittivity and Born charges", "method": {"name": "HSE06 perturbation theory, with the ions held, on the structure from r²SCAN, in its magnetic order", "program": "dft", "known_error": "In our tests of HSE06 on 15 magnetic insulators, beside four in which it gave no value or didn't finish, the electronic permittivity was typically 6% from the measured one, and no crystal's mean error was much over 10%, except in two compounds of Eu, whose values were 20 and 51% too high."}, "notes": ["The indices and the reflectance, at normal incidence, hold well below the gap and above the vibrations, and the polarisability is by Clausius and Mossotti's relation. A single permittivity is a mean over directions, and the single index and the reflectance follow from the mean electronic permittivity. The principal indices are listed lowest first, and the birefringence is their spread.", "Tensors have x along a and y in the plane of a and b, and a Born tensor is that of the atom at its site's listed position, with a row for each direction of the field. An element's sites are numbered in the structure's order.", "The structure's stability wasn't tested in HSE06.", "The remaining notes are on the crystal's structure and ground state.", "r²SCAN can choose the wrong magnetic order, or give one to a crystal that really has none."], "caution": "Some of these results are doubtful; see the notes after them.", "structure": {"cell": {"a": 19.065, "b": 3.656, "c": 9.079, "beta": 105.31}, "sites": [["In", "2a", 0, 0, 0], ["Cr", "2a", 0.1276, 0, 0.4666], ["Cr", "2a", 0.1737, 0, 0.8247], ["Cr", "2a", 0.4682, 0, 0.4909], ["Cr", "2a", 0.7649, 0, 0.1588], ["Cr", "2a", 0.8127, 0, 0.5198], ["Se", "2a", 0.045, 0, 0.6417], ["Se", "2a", 0.2318, 0, 0.3382], ["Se", "2a", 0.2973, 0, 0.0021], ["Se", "2a", 0.3867, 0, 0.6706], ["Se", "2a", 0.5531, 0, 0.314], ["Se", "2a", 0.6394, 0, 0.9819], ["Se", "2a", 0.7078, 0, 0.6492], ["Se", "2a", 0.8924, 0, 0.3397]], "relaxed_in": "r²SCAN", "starting_structure": "a guess, made by putting other elements into another crystal's structure, and relaxing or resizing it with learned potentials"}, "values": {"electronic_permittivity": 11.7, "refractive_index": 3.42, "principal_refractive_indices": [3.224, 3.409, 3.613], "birefringence": 0.389, "reflectance_below_the_gap": 0.3, "electronic_polarisability_Å3_per_formula_unit": 56.9, "electronic_permittivity_tensor": [[10.5, 0, 0.3], [0, 13.1, 0], [0.3, 0, 11.5]], "born_charges_e": [{"site": "In", "mean": 2.58, "tensor": [[2.32, 0, -0.17], [0, 2.29, 0], [-0.05, 0, 3.12]]}, {"site": "Cr1", "mean": 2.38, "tensor": [[2.41, 0, -0.27], [0, 3.19, 0], [0.34, 0, 1.54]]}, {"site": "Cr2", "mean": 2.55, "tensor": [[1.23, 0, 0.1], [0, 2.94, 0], [0.22, 0, 3.49]]}, {"site": "Cr3", "mean": 2.2, "tensor": [[3.07, 0, -0.13], [0, 2.29, 0], [-0.55, 0, 1.23]]}, {"site": "Cr4", "mean": 2.35, "tensor": [[1.28, 0, 0.77], [0, 2.52, 0], [0.47, 0, 3.24]]}, {"site": "Cr5", "mean": 2.35, "tensor": [[2.77, 0, -0.13], [0, 2.97, 0], [0.24, 0, 1.31]]}, {"site": "Se1", "mean": -1.77, "tensor": [[-2.46, 0, -0.47], [0, -0.87, 0], [-0.41, 0, -1.98]]}, {"site": "Se2", "mean": -2.39, "tensor": [[-1.51, 0, 0.27], [0, -3.41, 0], [0.54, 0, -2.26]]}, {"site": "Se3", "mean": -1.19, "tensor": [[-0.88, 0, -0.24], [0, -1.42, 0], [-0.29, 0, -1.26]]}, {"site": "Se4", "mean": -1.47, "tensor": [[-1.43, 0, -0.17], [0, -1.72, 0], [-0.26, 0, -1.26]]}, {"site": "Se5", "mean": -1.8, "tensor": [[-1.24, 0, 0.39], [0, -2.18, 0], [-0.21, 0, -2.0]]}, {"site": "Se6", "mean": -1.8, "tensor": [[-1.84, 0, -0.01], [0, -2.21, 0], [0.12, 0, -1.35]]}, {"site": "Se7", "mean": -2.41, "tensor": [[-1.34, 0, 0.64], [0, -3.59, 0], [0.47, 0, -2.3]]}, {"site": "Se8", "mean": -1.57, "tensor": [[-2.38, 0, -0.58], [0, -0.81, 0], [-0.64, 0, -1.53]]}]}, "ground_state": {"method": "r²SCAN", "program": "dft", "energy_above_hull_meV_per_atom": 15, "magnetic_order": "ferromagnetic"}, "notes_on_the_results": {"notes": ["Those differ slightly, which adds to the error of any difference between the runs, and can by itself fail a check.", "The field's first k-mesh was too coarse, so HSE06's response is from a finer one.", "Where the gap without exact exchange is narrow or closed, as it is here, HSE06's electronic permittivity can be far off.", "The remaining notes are on the crystal's structure and ground state.", "The gap depends on the magnetic order: on the k-points of the final runs in r²SCAN, an order with opposed spins at +3.2 meV per Cr has a gap about 0.4 eV wider than the given order's.", "Without a U, the gap in r²SCAN of a compound with moments on an open d shell can be several times too narrow."]}, "run_times": {"this_property": ["HSE06 single point (14 atoms, 24 k-points, spin-polarised): 37 s on 16 vCPUs (AMD EPYC).", "HSE06 DFPT permittivity and Born charges with their ground state (14 atoms, 24 k-points, spin-polarised): 53 min on 32 vCPUs (Intel Xeon).", "PBEsol+U single point, 12 runs (14 atoms, spin-polarised): from 22 s (25 k-points, light settings) to 56 s (40 k-points) on 4 vCPUs (Intel Xeon), summing to 7.8 min.", "PBEsol+U single point (14 atoms, 144 k-points, spin-polarised): 41 s on 16 vCPUs (Intel Xeon).", "PBEsol+U search for the lowest filling of the orbitals, 2 runs (14 atoms, 10 k-points, spin-polarised, light settings): 28 to 38 s each on 4 vCPUs (Intel Xeon).", "PBEsol+U single point with band energies, 5 runs (14 atoms, 144 k-points, spin-polarised): from 36 s (bands at 22 k-points) to 88 s (bands at 149 k-points) on 16 vCPUs (Intel Xeon), summing to 4.7 min.", "HSE06 DFPT permittivity and Born charges with their ground state (14 atoms, 120 k-points, further k-points of its own for the field's response, spin-polarised): 2.7 h on 32 vCPUs (Intel Xeon).", "Together these used 118 vCPU-hours."]}}